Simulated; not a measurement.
{"formula": "Li2GdScF8", "space_group": "I-4", "property": "magnetic ground state among collinear orders", "method": {"name": "r²SCAN", "program": "dft", "known_error": "On compounds whose moments are Gd's in our tests, it told rightly whether a magnet has a net moment or is an antiferromagnet in 74 of 88, and gave a net moment to 14 of the 68 antiferromagnets. Its competing phases and elements may have used any of our builds. Put on one zero, their energies agreed within 0.13 meV per atom in nine of ten, but about one magnetic run in fifty ended in another state."}, "notes": ["The moments are spins alone, and a site's is that within a sphere whose radius is about 0.4 of its atom's shortest bond.", "The gap of a halide in r²SCAN is typically 25 to 35% too narrow, by our tests."], "caution": "Some of these results are doubtful; see the notes after them.", "structure": {"cell": {"a": 5.097, "c": 10.493}, "sites": [["Li", "2a", 0, 0, 0], ["Li", "2c", 0, 0.5, 0.25], ["Gd", "2b", 0, 0, 0.5], ["Sc", "2d", 0, 0.5, 0.75], ["F", "8g", 0.1528, 0.2844, 0.9146], ["F", "8g", 0.182, 0.7854, 0.3237]], "relaxed_in": "r²SCAN", "starting_structure": "a calculated one from the Alexandria database"}, "values": {"magnetic_order": "ferromagnetic", "kind_of_order_is_decided_in_this_method": false, "net_moment_μB_per_formula_unit": 7.0, "magnetisation_T": 0.6, "site_moments_μB": {"Gd": 6.86}}, "ground_state": {"method": "r²SCAN", "program": "dft", "energy_above_hull_meV_per_atom": 8}, "notes_on_the_results": {"notes": ["The lowest orders that were compared lie within 1 meV per magnetic atom of each other, so in this method the crystal would order only below about 10 K, if at all, unless other pairs of spins couple more strongly.", "The magnetic order is undecided, since the lowest states are too close to rank with confidence. One of them has opposed spins and no net moment, and the values are for another.", "This is the lowest state found from four collinear starts. With the full k-points, and relaxed only where that promised a gain, the best other state, in which the share of Gd–Gd pairs that are opposed is all at 5.10 Å and half at 6.37 Å, lies within 0.1 meV per Gd of it. The gap depends on the order: in r²SCAN and on the same k-points, another state, with opposed spins and no net moment, has a gap that is 0.06 eV wider."]}}